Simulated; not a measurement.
{"formula": "Y2CuAuGe2", "space_group": "P3m1", "property": "optical response and colour of a metal", "method": {"name": "r²SCAN", "program": "dft", "known_error": "In our tests on 21 metals, its reflectance near 633 nm missed the measured one by 4 percentage points in the median, but by 19 to 28 in copper, TiN and AuAl₂, and in an earlier test by 38 in VN."}, "notes": ["The spectrum is that of independent particles, without local fields or spin–orbit coupling. The free electrons' damping isn't calculated, but taken as 0.1 eV. The transitions between bands are smeared by 0.1 eV, and their lifetimes, which would smooth peaks and dips, are left out.", "A reflectance is a flat surface's at normal incidence, and the colour is that of its mirror reflection in daylight. They and ε are means over polarisations. The film is free-standing and has that mean ε, and the sunlight is AM1.5G. The sphere is far smaller than the wavelength, and a value for a range is a mean over photon energy."], "caution": "Some of these results are doubtful; see the notes after them.", "structure": {"cell": {"a": 4.34, "c": 7.337}, "sites": [["Y", "1a", 0, 0, 0], ["Y", "1a", 0, 0, 0.4919], ["Cu", "1b", "1/3", "2/3", 0.2106], ["Au", "1c", "2/3", "1/3", 0.7117], ["Ge", "1b", "1/3", "2/3", 0.7897], ["Ge", "1c", "2/3", "1/3", 0.2703]], "relaxed_in": "r²SCAN", "starting_structure": "a calculated one from the Open Quantum Materials Database"}, "values": {"unscreened_plasma_energy_of_free_electrons_eV": null, "polarisation_of_plasmon_and_onset": "none, as they are those of the mean ε", "lowest_plasmon_eV": null, "interband_onset_eV": null, "reflectance_percent": {"450 nm": 54, "550 nm": 61, "633 nm": 64, "650 nm": 63}, "permittivity_at_633_nm": {"ε1": 6.2, "ε2": 42}, "interband_ε2": {"0.5 eV": 12, "0.75 eV": 12, "1 eV": 11, "1.25 eV": 13, "1.5 eV": 21, "2 eV": 41, "3 eV": 11, "5 eV": 9.6}, "colour_CIELAB": {"L*": 83, "a*": 0, "b*": 7, "C*": 7}, "sunlight_absorbed_by_an_opaque_piece_percent": 46, "daylight_through_a_10_nm_film_percent": 16, "width_of_hyperbolic_range_eV": 0.0, "absorption_of_a_small_sphere_in_water_um2_per_um3": {"400 to 700 nm": 14, "700 to 1350 nm": 1.7}, "mean_interband_ε2_from_800_to_2500_nm": 13}, "ground_state": {"method": "r²SCAN", "program": "dft", "energy_above_hull_meV_per_atom": 17, "magnetic_order": "none"}, "notes_on_the_results": {"notes": ["In this method it is a semimetal, whose few free carriers depend on how the Fermi level is smeared. Their plasma energy comes out about 1.5 eV (1.7 across c and 1.0 along c), which is too rough to count as a value, and the plasmon gets none either.", "Up to 8 eV, the mean ε₂ of the transitions between bands has a local peak of 42 at 1.9 eV. It is already over 1 at 0.3 eV, the lowest energy that is looked at, so no onset is given.", "At 633 nm, by axis, ε is 13 + 40i across c and −7.8 + 46i along c. Depending on the polarisation, it reflects 61% across c and 69% along c, a contrast of 8 points.", "The absorption of a small sphere of it in water has no strong, clear peak between 0.5 and 5 eV, but rises to 52 μm² per μm³ by 5 eV. The sphere's plasmon needs ε₁ near −3.5 and a small ε₂.", "From 2.52 eV to 3.42 eV, ε₁ is negative for one polarisation and positive for another, and that is the widest of several such stretches. But to count as hyperbolic it has to be larger in size than ε₂ in both, and no such range is 0.05 eV wide. Within that stretch it comes nearest at 3.24 eV, where ε is 2.4 + 11i across c and −1.5 + 6.9i along c."]}, "run_times": {"this_property": ["r²SCAN single point with independent-particle optics (6 atoms, 576 k-points, 90 bands, k·p interpolation between the k-points): 63 s on 4 vCPUs (AMD EPYC)."]}}